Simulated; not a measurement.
{"formula": "Zr3Cu2Zn", "space_group": "Fd-3m", "property": "electric field gradients and quadrupole couplings", "method": {"name": "r²SCAN", "program": "dft", "known_error": "In our tests on 74 crystals, 83 quadrupole couplings of various elements lay typically 10% from the measured ones, and within 25% four times in five, though small ones can be far off."}, "notes": ["The gradients are for atoms at rest. Vzz is the tensor's principal value of largest size. A coupling is the size of eQVzz/h, for the isotope's tabulated quadrupole moment Q (Stone, IAEA, INDC(NDS)-0833, 2021)."], "caution": "Some of these results are doubtful; see the notes after them.", "values": {"sites": {"Zr": {"Vzz_1e21_V_per_m2": -7.58, "asymmetry": 0.73, "isotope": "91Zr", "quadrupole_coupling_size_MHz": 32.3, "highest_NQR_line_MHz": 8.92}, "Cu": {"Vzz_1e21_V_per_m2": 0.09, "asymmetry": 0.0, "Vzz_axis": "along ⟨111⟩", "isotope": "63Cu", "quadrupole_coupling_size_MHz": 0.475, "highest_NQR_line_MHz": 0.238}, "Zn": {"Vzz_1e21_V_per_m2": 0.49, "asymmetry": 0.0, "isotope": "67Zn", "quadrupole_coupling_size_MHz": 1.44, "highest_NQR_line_MHz": 0.432}}}, "structure": {"origin_choice": 2, "cell": {"a": 11.858}, "sites": [["Zr", "48f", 0.4272, 0.125, 0.125], ["Cu", "32e", 0.205, 0.205, 0.205], ["Zn", "16c", 0, 0, 0]], "relaxed_in": "r²SCAN", "starting_structure": "a calculated one from the Materials Project"}, "ground_state": {"method": "r²SCAN", "program": "dft", "energy_above_hull_meV_per_atom": 57, "magnetic_order": "none"}, "notes_on_the_results": {"notes": ["At Cu, a coarser mesh of k-points changes the gradient by 22%.", "Among the atoms of Cu, Vzz lies along 4 different directions.", "By Löwdin's projections, Cu's d orbitals hold 9.69 electrons, and dxy + dx²−y² − (dxz + dyz)/2 − dz² is +0.01, with z along the axis of Vzz. These counts move charge from anions to cations, so they compare only between sites with like neighbours, and to about 0.03 electron. A positive imbalance makes Vzz more positive, but uneven p orbitals, which aren't counted, often outweigh it.", "At Zr and Zn, a coarser mesh of k-points may change the gradient by up to a quarter, or by 0.04 × 10²¹ V/m² where it is small."]}, "run_times": {"this_property": ["r²SCAN single point with electric field gradients (24 atoms, 8×8×8 k-mesh): 16 s on 16 vCPUs (AMD EPYC).", "r²SCAN single point with electric field gradients (24 atoms, 6×6×6 k-mesh): 44 s on 4 vCPUs (AMD EPYC).", "r²SCAN single point (24 atoms, 6×6×6 k-mesh): 71 s on 4 vCPUs (AMD EPYC).", "Together these used 12 vCPU-minutes."]}}